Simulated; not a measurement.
{"formula": "Sc3Zr3IrTe2", "space_group": "P-62m", "property": "relaxed structure and formation energy", "method": {"name": "r²SCAN", "program": "dft", "known_error": "On compounds other than oxides and halides in our tests, it missed measured formation enthalpies by 0.06 eV per atom and volumes by 1.6% on average. Its competing phases and elements may have used any of our builds. Put on one zero, their energies agreed within 0.13 meV per atom in nine of ten, but about one magnetic run in fifty ended in another state."}, "notes": ["A learned potential took the relaxation's first steps, and DFT finished it. No distortion of lower symmetry was looked for, except any that an order of spins or orbitals brings, so the crystal may be unstable against one.", "The values with spin–orbit coupling rest on a further run, with no atom moved and the spins started along c. All the others leave it out.", "The hull is built from a list of measured and predicted phases of these elements, in the same method. Most of those were relaxed by a learned potential and then loosely by DFT, which in a few left the potential's cell as it was.", "In our tests the cohesive energies of 22 transition metals missed by 0.4 eV per atom on average, and a compound carries its elements' errors in proportion.", "The states at the Fermi level are averaged over about 0.1 eV.", "Our list of phases has no other structure of this formula, so none was compared."], "caution": "Some of these results are doubtful; see the notes after them.", "values": {"formation_energy_eV_per_atom": -0.795, "energy_above_hull_meV_per_atom": 80, "cohesive_energy_eV_per_atom": 5.33, "band_gap_eV": 0.0, "states_at_fermi_level_per_eV_per_atom": 0.94, "unenhanced_sommerfeld_coefficient_mJ_per_K2_per_mol_of_atoms": 2.21, "density_g_per_cm3": 7.35, "volume_Å3_per_atom": 21.49, "magnetic_order": "ferromagnetic", "kind_of_order_is_decided_in_this_method": false, "net_moment_μB_per_formula_unit": 0.69, "formation_energy_with_spin_orbit_eV_per_atom": -0.791, "band_gap_with_spin_orbit_eV": 0.0, "dimensions_of_bonding": 3, "is_polar": false, "nearest_neighbours_Å": {"Sc–Ir": 2.64, "Sc–Te": 3.0, "Zr–Te": 3.01}, "neighbours": {"Sc": "2 Ir at 2.64 Å (89° apart), 2 Te at 3.00 Å, 4 Sc (2 at 3.28 and 2 at 3.69 Å) and 6 Zr (4 at 3.29 and 2 at 3.32 Å)", "Zr": "4 Te at 3.01 Å, 1 Ir at 3.12 Å, 6 Sc (4 at 3.29 and 2 at 3.32 Å) and 2 Zr at 3.69 Å", "Ir": "6 Sc at 2.64 Å and 3 Zr at 3.12 Å", "Te": "3 Sc at 3.00 Å and 6 Zr at 3.01 Å"}, "shortest_distances_of_other_pairs_Å": {"Ir–Ir": 3.69}, "lowest_mixture_of_other_formulas": [{"formula": "ScTe", "space_group": "P6_3/mmc", "share_of_atoms": 0.444, "formation_energy_eV_per_atom": -1.342, "structure_is_from": "the Materials Project"}, {"formula": "ScZrIr", "space_group": "Pnma", "share_of_atoms": 0.333, "formation_energy_eV_per_atom": -0.838, "structure_is_by_analogy": true}, {"formula": "Zr", "share_of_atoms": 0.222}], "energy_above_that_mixture_meV_per_atom": 80}, "structure": {"cell": {"a": 7.776, "c": 3.693}, "sites": [["Sc", "3f", 0.2432, 0, 0], ["Zr", "3g", 0.5988, 0, 0.5], ["Ir", "1b", 0, 0, 0.5], ["Te", "2c", "1/3", "2/3", 0]], "relaxed_in": "r²SCAN", "before_relaxation": {"source": "a calculated one from the Open Quantum Materials Database", "space_group": "P-62m", "cell": {"a": 7.8, "c": 3.685}, "sites": [["Sc", "3f", 0.2444, 0, 0], ["Zr", "3g", 0.5981, 0, 0.5], ["Ir", "1b", 0, 0, 0.5], ["Te", "2c", "1/3", "2/3", 0]]}}, "notes_on_the_results": {"notes": ["Through its 4 Te, Zr shares edges with 6 Zr, and corners with 8 Zr (Zr–Te–Zr 134°). That count leaves out Sc and Ir.", "The formation energy is relative to hcp Sc (ferromagnetic in r²SCAN, unlike the real metal; the moments lower that metal by about 40 meV per Sc atom), ω-Zr (lower in r²SCAN than its usual form), fcc Ir and trigonal Te.", "The magnetic order is undecided, since the lowest states are too close to rank with confidence. DFT often gives a metal weak moments that the real one lacks, so this one's may not be real.", "Its states at the Fermi level have no value with spin–orbit coupling, since the ground state and the further runs with it and without it don't all have the same net moment, which may or may not be the coupling's doing.", "The moments vanish in a run with spin–orbit coupling, so the magnetic order that is given may exist only without it."]}, "run_times": {"relaxation_and_ground_state": ["The learned potential PET-MAD, first guess at the structure, which DFT may not use (9 atoms): 16 s on 4 vCPUs (AMD EPYC).", "r²SCAN single point, 8 runs (9 atoms): from 12 s (250 k-points, light settings) to 1.7 min (250 k-points, spin-polarised, light settings) on 4 vCPUs (Intel Xeon), summing to 5.2 min.", "r²SCAN single point, 3 runs (spin-polarised): from 19 s (9 atoms, 686 k-points) to 33 s (9 atoms, 250 k-points, light settings) on 16 vCPUs, summing to 72 s.", "r²SCAN relaxation, 3 runs (9 atoms): from 13 s (250 k-points, spin-polarised, 5 steps) to 41 s (686 k-points, spin-polarised, 4 steps) on 16 vCPUs, summing to 71 s.", "r²SCAN single point with band energies (9 atoms, 686 k-points, bands at 132 k-points, spin-polarised): 26 s on 16 vCPUs (AMD EPYC).", "r²SCAN single point with density of states (9 atoms, 128 k-points, 1,024-point k-mesh for the density of states, spin-polarised): 22 s on 16 vCPUs (Intel Xeon).", "r²SCAN+SOC single point with density of states (9 atoms, 128 k-points, 1,024-point k-mesh for the density of states): 60 s on 16 vCPUs (Intel Xeon).", "Together these used 89 vCPU-minutes."]}}